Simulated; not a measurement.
{"formula": "Cd4TeSe3", "space_group": "Pmm2", "property": "point defect", "of": {"defect": "Cd vacancy", "site": ["Cd", "1a", 0, 0, 0]}, "method": {"name": "HSE06 supercell at one k-point, with the atoms held where r²SCAN+rVV10 left them after a search in PBEsol, and corrected for its size", "program": "VASP 6.6.1, with our DFT code for the band gap and the permittivities, and pydefect 0.10.1 for the correction", "known_error": "This sort of defect wasn't checked systematically, but donors' levels deeper than 0.1 eV were 0.3 eV from measured ones on average, and anion vacancies' 0.5 eV; it binds localised holes less deeply than our study in r²SCAN, by up to 2 eV in the widest gaps."}, "notes": ["Charges from +4 to −2 were calculated, in a supercell of 48 atoms whose images lie 10.7 Å apart. There, at one mean-value k-point, away from Γ, VASP relaxed 44 defect structures with PBEsol, and then, with r²SCAN+rVV10, the best at each charge that the defect held. A relaxation stops, often at its first step in the second functional, once it is predicted to gain under 4 meV more in the first or 8 meV in the second, and that gain is counted. One that runs out of steps may have up to 50 meV left. The size correction (after Kumagai and Oba) uses a static permittivity of 10.1 to 10.2 by axis. Of three sites it is on the one that is lowest at a charge of −2, by 0.05 and 0.14 eV in PBEsol. Its other charges were started only there, and on another site its levels may differ.", "At a charge of 0 or above, the vacancy's holes can bond the anions around it in many ways. So further starting structures brought those anions together, or moved one towards the empty site. The most promising new structures, if any, were also relaxed in r²SCAN+rVV10, and count where it finds them clearly lower. A still lower one isn't ruled out.", "The remaining notes are on the crystal's structure and ground state.", "Without spin–orbit coupling, a narrow gap in r²SCAN+rVV10 of a compound of Sb, Te, Hg or Tl can be too wide as well as too narrow.", "With spin–orbit coupling a gap in r²SCAN+rVV10 is usually too narrow, so it needn't be nearer the real one than the gap without."], "caution": "Some of these results are doubtful; see the notes after them.", "values": {"host_band_gap_eV": 1.28, "stable_charges": [2, 0, -1, -2], "transition_levels": [{"charges": "+2/0", "above_valence_band_eV": 0.32, "below_conduction_band_eV": 0.96}, {"charges": "0/-1", "above_valence_band_eV": 0.66, "below_conduction_band_eV": 0.62}, {"charges": "-1/-2", "above_valence_band_eV": 0.7, "below_conduction_band_eV": 0.58}]}, "structure": {"cell": {"a": 4.391, "b": 8.786, "c": 6.187}, "sites": [["Cd", "1a", 0, 0, 0], ["Cd", "1b", 0, 0.5, 0.038], ["Cd", "2h", 0.5, 0.2616, 0.5377], ["Te", "1c", 0.5, 0, 0.2792], ["Se", "1d", 0.5, 0.5, 0.278], ["Se", "2g", 0, 0.2585, 0.7789]], "relaxed_in": "r²SCAN+rVV10", "starting_structure": "a calculated one from the Materials Project"}, "ground_state": {"method": "r²SCAN+rVV10", "program": "our DFT code", "energy_above_hull_meV_per_atom": 8, "magnetic_order": "none"}, "notes_on_the_results": {"notes": ["VASP then ran HSE06 on seven of the defect's structures and on the perfect cell, with the atoms held. Those are the states that were stable in r²SCAN or might become so, and the hybrid hasn't tested any other charge. The valence-band top is the perfect cell's highest level, moved by r²SCAN's step from its k-point to the true top, and the gap of 1.3 eV is HSE06's by our DFT code. These values leave out spin–orbit coupling, which narrows the ground state's gap by 0.12 eV.", "As the Fermi level rises through the gap, the defect's charge goes from +2 to 0, then −1, then −2. (+2/0) lies 0.32 eV above the valence-band top and 0.96 eV below the conduction-band bottom. It takes more than one electron at once (negative U), and there the charge +1 lies 0.39 eV higher. (0/−1) lies 0.66 eV above the valence-band top and 0.62 eV below the conduction-band bottom. (−1/−2) lies 0.70 eV above the valence-band top and 0.58 eV below the conduction-band bottom.", "Counting from the valence-band top, the study from r²SCAN+rVV10's energies, in the same gap, has (+2/0) at 0.13 eV; (0/−1) unsettled at 0.32 eV; (−1/−2) at 0.78 eV. That study's energy at a charge of −1 isn't plain r²SCAN's, whose self-interaction tends to spread a carrier. The trapped hole's energy is taken from its orbital, as calculated in the same structure without that carrier.", "At a charge of −2, its 2 nearest Se (at first 2.65 Å away) move about 0.25 Å inwards, and its 2 nearest Te (at first 2.79 Å away) move about 0.35 Å inwards. At a charge of −1, with one unpaired electron and 71% of the atoms' spin on two Te, its 2 nearest Se (at first 2.65 Å away) move about 0.25 Å inwards, and its 2 nearest Te (at first 2.79 Å away) move about 0.4 Å inwards. At a charge of 0, its 2 nearest Se (at first 2.65 Å away) move about 0.25 Å inwards, and its 2 nearest Te (at first 2.79 Å away) move about 0.65 Å inwards, and two Te have formed a bond of 2.85 Å. At a charge of +2, one Te atom nearby moves 3.3 Å, into the empty site, and then has 2 Se at 2.80 Å and 1 Te at 2.87 Å.", "With self-interaction taken out, the study in r²SCAN traps a hole 0.78 eV from the valence-band top, at a charge of −1. Methods can differ by half an eV or more on such a carrier, even on one structure.", "At a charge of +2 it has in effect become Te on Cd's site beside a vacancy of Te. No barrier to that change was calculated, so a plain vacancy may persist, with other levels. Only the nearest neighbours are listed, so longer bonds may be left out.", "The charge −1 is stable by only 0.02 eV, which is within this method's error, so it may not be stable at all."]}, "run_times": {"this_property": ["Our DFT code, r²SCAN single point, 2 runs (8 atoms): 9 s (54 k-points) and 18 s (144 k-points) on 4 vCPUs (Intel Xeon 6975P-C).", "Our DFT code, r²SCAN single point with band energies, 3 runs (8 atoms): from 12 s (96 k-points, bands at 4 k-points) to 24 s (108 k-points, bands at 4 k-points) on 4 vCPUs, summing to 55 s.", "Our DFT code, HSE06 single point (8 atoms, 90 k-points): 1.7 min on 16 vCPUs (AMD EPYC).", "Our DFT code, r²SCAN DFPT Γ-point phonons, permittivity and Born charges with their ground state (8 atoms, 96 k-points, 350-point k-mesh for the density and further k-points of its own for the field's response): 2.7 min on 16 vCPUs (Intel Xeon).", "pydefect, finite-size charge corrections, 55 runs: 2 to 3 s each on 4 vCPUs, summing to 2.1 min.", "Its runs, timed or not, include those on the perfect crystal, and the semilocal search for the defect's structures."]}}